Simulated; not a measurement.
{"material": "amorphous SiO₂/largely crystalline HfO₂ with an oxide layer of 50% Li and 50% Mg", "family": "dipole layers between amorphous silica and largely crystalline hafnia", "design": {"dopant": "Li", "codopant": "Mg", "share": 50}, "added_cations_1e14_per_cm2": {"Li": 3.63, "Mg": 3.63}, "method": "Learned potentials made this structure. NEP89 quenched the two films, and PET-MAD relaxed them, and then, with every mass set to 25 u, melted the middle of the stack at 5000 K, held it at 3200 K for 4.5 ps, cooled it to 1400 K in 9 ps and then to 100 K, and relaxed it. r²SCAN at 500 eV (PAW, Γ point, dipole correction) then relaxed it for up to 12 steps, towards 0.12 eV/Å. Atoms tagged 0 stayed where the potentials put them, and those tagged 2 moved as one body. The undoped stacks' and crystalline oxides' values were calculated beforehand in the DFT code, with the same PAW files. A threshold shift is the vacuum step of a blank, which is the same stack with a layer of HfO₂, less this stack's.", "check_against_measurements": "This method missed its check: for six elements, differences between mean shifts were 0.32 V off, where 0.25 was allowed and predicting no change gives 0.44. That supports a large change's direction, and not its size. The other quantities are unchecked. No measured shift was compared for Li.", "limits": "There is no silicon channel, gate metal or fixed charge, and the layer was put at the interface by hand. The potentials have no explicit long-range electrostatics. PET-MAD's energies favour large dipoles more than r²SCAN's do, so it probably exaggerates differences between layers. The slab's free faces can set its gap. The melt's height is fixed by an assumed volume for each oxide, which the added thickness mostly repeats.", "note": "This is one small glass. Its step scatters from glass to glass by 0.6 to 1.2 V, depending on the layer, so only the mean of many is a prediction. A state's shares are as the DFT code divides it among the atoms, and another division would give other shares.", "zero_of_the_shifts": "The blank only adds HfO₂ to HfO₂, which should shift nothing, yet its vacuum step lies 0.26 ± 0.05 V from that of the stack with no layer, for an unknown cause. So the zero of these shifts is unsure by about that much, and those from the blank were mostly more negative than the measured ones.", "threshold_shift_of_all_cells_V": {"mean": -0.678, "standard_error": 0.085, "cells": 128, "mean_from_the_stack_with_no_layer": -0.414}, "r2SCAN": {"vacuum_step_hafnia_less_silica_eV": -0.937, "slab_gap_eV": 4.12, "highest_filled_state_shares": {"Si": 0.03, "O": 0.96, "Hf": 0.0, "Mg": 0.0, "Li": 0.0}, "lowest_empty_state_shares": {"Si": 0.0, "O": 0.4, "Hf": 0.59, "Mg": 0.0, "Li": 0.0}, "threshold_shift_V": -0.915, "largest_force_left_eV_per_angstrom": 0.065, "dopants": {"Li": {"effective_coordination_number": 3.39, "oxygen_bond_angstrom": 2.023, "share_of_its_oxygens_on_Si": 0.4, "share_of_its_oxygens_on_Hf": 0.67}, "Mg": {"effective_coordination_number": 4.23, "oxygen_bond_angstrom": 2.026, "share_of_its_oxygens_on_Si": 0.56, "share_of_its_oxygens_on_Hf": 0.62}}, "Si_O_Si_bridges": 42, "oxygens_on_one_Si": 13, "O_O_bonds": 0}, "structure_from_the_learned_potentials": {"cell_angstrom": [10.5, 10.5, 28.0], "elements": "Si Si Si O O O O O Si O O O O O O O O O Si O Si O O O Si O O O O O Si O Si O O Si Si O Si Si Si O O O Si O O O Si O O Si O Si Si O O O O O O O O Si O O O Si Si O Si Si Hf O O Hf Hf O Hf O O O O O O Hf O Hf O Hf Hf O O Hf Hf O O O O Hf O O Hf O O O O Hf Hf Hf O Hf O O O O O Hf O O O O O Hf O Hf Hf O Hf O O O Hf O Hf O O O O O Hf O O O O Mg Mg O Li O Mg O Mg Li Li Li O O", "tags": "10100011001001011011010010101011010110001111011001101101000110010101100012212221222112122222121212221112112111221111212111212122111122222121112111111111111111", "positions_angstrom": [[4.683, 8.679, 11.45], [5.356, 6.507, 6.104], [5.655, 1.535, 9.475], [4.18, 5.397, 5.943], [1.628, 4.806, 5.872], [1.114, 8.47, 8.038], [4.917, 2.398, 10.612], [1.65, 3.501, 15.442], [8.049, 5.33, 6.316], [6.78, 2.412, 8.769], [9.795, 1.591, 13.755], [6.089, 2.103, 6.252], [2.906, 4.525, 8.168], [1.53, 4.065, 12.515], [0.042, 10.028, 6.24], [8.881, 3.312, 12.018], [6.74, 4.248, 11.141], [6.75, 5.894, 5.511], [3.13, 5.529, 9.42], [8.222, 8.934, 11.376], [1.043, 8.726, 6.446], [5.356, 8.029, 10.088], [2.514, 9.02, 5.887], [9.442, 9.755, 8.572], [0.575, 1.76, 9.798], [4.476, 9.098, 7.79], [4.24, 7.631, 12.569], [7.927, 3.803, 6.825], [1.74, 10.452, 12.765], [8.487, 1.21, 7.021], [8.348, 4.71, 11.351], [0.762, 9.095, 10.588], [0.017, 8.71, 9.196], [10.078, 5.413, 11.489], [3.513, 2.834, 6.231], [1.9, 10.105, 11.256], [9.13, 1.748, 12.259], [0.571, 7.324, 5.786], [4.574, 1.642, 6.604], [4.758, 7.742, 8.624], [5.205, 3.908, 11.217], [9.998, 1.255, 10.917], [6.39, 0.188, 9.983], [4.646, 3.86, 12.751], [0.358, 5.767, 6.225], [0.765, 3.337, 10.036], [8.936, 7.356, 14.673], [5.62, 6.753, 7.687], [9.351, 6.058, 8.751], [1.846, 5.641, 10.362], [8.607, 4.995, 9.712], [4.083, 9.208, 6.21], [4.364, 4.98, 10.308], [0.897, 4.568, 11.12], [9.804, 0.37, 7.444], [9.71, 7.374, 9.615], [4.896, 7.964, 5.485], [0.142, 5.61, 7.846], [4.504, 1.344, 8.208], [7.718, 0.947, 16.467], [3.048, 8.398, 15.346], [0.369, 1.413, 8.148], [4.37, 0.25, 5.786], [4.597, 4.499, 14.227], [9.456, 5.36, 5.49], [10.496, 9.279, 15.015], [3.315, 7.041, 8.791], [0.042, 7.708, 14.747], [7.15, 10.1, 11.402], [8.207, 6.273, 7.637], [3.06, 4.377, 6.544], [7.349, 2.369, 7.233], [6.513, 7.699, 17.134], [9.824, 5.229, 22.459], [6.328, 8.036, 22.514], [7.974, 0.041, 18.214], [1.078, 9.187, 22.083], [9.826, 10.479, 22.46], [8.075, 3.936, 22.088], [1.706, 0.878, 16.354], [1.076, 7.717, 20.692], [1.074, 5.193, 20.501], [2.825, 5.229, 22.454], [3.028, 3.984, 17.964], [4.572, 3.402, 15.432], [2.826, 1.354, 20.984], [4.519, 6.731, 16.887], [8.078, 9.186, 22.087], [6.323, 2.786, 22.515], [6.325, 1.35, 20.99], [1.075, 3.937, 22.082], [8.073, 2.466, 20.701], [9.67, 6.092, 18.774], [2.827, 6.603, 20.984], [8.009, 4.968, 18.333], [4.584, 10.442, 20.502], [8.486, 3.358, 17.325], [2.827, 8.039, 22.51], [4.581, 5.194, 20.503], [4.576, 3.937, 22.085], [2.783, 6.498, 18.816], [3.305, 5.53, 14.413], [1.216, 0.076, 18.23], [8.077, 7.716, 20.698], [7.736, 0.916, 12.174], [8.353, 8.746, 17.31], [8.075, 5.19, 20.504], [2.464, 7.694, 17.161], [4.496, 7.356, 14.507], [2.955, 2.596, 16.578], [4.578, 7.718, 20.696], [9.824, 1.351, 20.987], [3.228, 9.433, 17.79], [0.756, 6.871, 16.052], [9.756, 4.641, 14.67], [6.344, 6.411, 18.858], [8.075, 10.441, 20.505], [6.523, 2.605, 16.549], [6.325, 5.227, 22.461], [0.815, 8.67, 17.946], [5.782, 5.622, 14.418], [6.088, 8.273, 15.294], [1.074, 10.442, 20.5], [7.943, 5.524, 14.534], [9.829, 8.039, 22.51], [4.653, 0.221, 18.427], [4.58, 9.187, 22.085], [1.074, 2.466, 20.693], [1.198, 5.009, 14.192], [4.659, 1.281, 16.702], [6.087, 9.325, 18.238], [6.007, 4.004, 17.93], [6.327, 6.601, 20.988], [4.576, 2.468, 20.695], [9.825, 6.602, 20.986], [6.326, 10.477, 22.463], [2.827, 10.48, 22.453], [7.339, 3.515, 14.985], [2.824, 2.789, 22.508], [9.86, 0.774, 18.684], [4.5, 5.296, 18.376], [2.818, 1.273, 18.834], [9.826, 2.789, 22.512], [7.763, 6.091, 16.645], [5.766, 9.638, 12.171], [0.767, 0.394, 14.352], [9.312, 7.356, 11.871], [8.008, 5.889, 12.517], [3.303, 0.008, 9.043], [3.387, 9.501, 10.83], [9.215, 2.834, 15.32], [0.711, 6.977, 13.476], [9.826, 7.466, 17.438], [8.445, 9.272, 15.26], [1.378, 4.984, 18.714], [3.354, 10.164, 15.885], [1.916, 0.868, 10.147], [6.403, 1.304, 18.845]]}, "structure_after_r2SCAN": {"cell_angstrom": [10.5, 10.5, 28.0], "elements": "Si Si Si O O O O O Si O O O O O O O O O Si O Si O O O Si O O O O O Si O Si O O Si Si O Si Si Si O O O Si O O O Si O O Si O Si Si O O O O O O O O Si O O O Si Si O Si Si Hf O O Hf Hf O Hf O O O O O O Hf O Hf O Hf Hf O O Hf Hf O O O O Hf O O Hf O O O O Hf Hf Hf O Hf O O O O O Hf O O O O O Hf O Hf Hf O Hf O O O Hf O Hf O O O O O Hf O O O O Mg Mg O Li O Mg O Mg Li Li Li O O", "tags": "10100011001001011011010010101011010110001111011001101101000110010101100012212221222112122222121212221112112111221111212111212122111122222121112111111111111111", "positions_angstrom": [[4.655, 8.717, 11.351], [5.356, 6.507, 6.104], [5.645, 1.528, 9.454], [4.18, 5.397, 5.943], [1.628, 4.806, 5.872], [1.114, 8.47, 8.038], [4.868, 2.367, 10.576], [1.425, 3.705, 15.357], [8.049, 5.33, 6.316], [6.78, 2.412, 8.769], [9.704, 1.644, 13.636], [6.089, 2.103, 6.252], [2.906, 4.525, 8.168], [1.448, 4.031, 12.455], [0.042, 10.028, 6.24], [8.798, 3.307, 11.902], [6.679, 4.197, 11.045], [6.75, 5.894, 5.511], [3.104, 5.539, 9.406], [8.213, 8.949, 11.317], [1.043, 8.726, 6.446], [5.394, 8.04, 10.054], [2.514, 9.02, 5.887], [9.442, 9.755, 8.572], [0.561, 1.777, 9.765], [4.476, 9.098, 7.79], [4.069, 7.652, 12.366], [7.927, 3.803, 6.825], [1.8, 10.515, 12.703], [8.487, 1.21, 7.021], [8.272, 4.692, 11.233], [0.786, 9.14, 10.555], [0.017, 8.71, 9.196], [10.021, 5.376, 11.422], [3.513, 2.834, 6.231], [1.927, 10.156, 11.194], [9.055, 1.759, 12.149], [0.571, 7.324, 5.786], [4.574, 1.642, 6.604], [4.758, 7.742, 8.624], [5.144, 3.888, 11.142], [9.96, 1.254, 10.847], [6.36, 0.165, 9.93], [4.517, 3.863, 12.639], [0.358, 5.767, 6.225], [0.725, 3.357, 9.954], [8.763, 7.455, 14.329], [5.62, 6.753, 7.687], [9.351, 6.058, 8.751], [1.818, 5.646, 10.342], [8.584, 4.948, 9.626], [4.083, 9.208, 6.21], [4.356, 4.993, 10.25], [0.853, 4.558, 11.056], [9.804, 0.37, 7.444], [9.714, 7.37, 9.617], [4.896, 7.964, 5.485], [0.142, 5.61, 7.846], [4.504, 1.344, 8.208], [7.546, 1.088, 16.092], [2.835, 8.55, 15.025], [0.369, 1.413, 8.148], [4.37, 0.25, 5.786], [4.401, 4.618, 14.046], [9.456, 5.36, 5.49], [10.298, 9.377, 14.733], [3.315, 7.041, 8.791], [-0.137, 7.822, 14.428], [7.119, 10.086, 11.338], [8.207, 6.273, 7.637], [3.06, 4.377, 6.544], [7.349, 2.369, 7.233], [6.351, 7.855, 16.804], [9.611, 5.395, 22.061], [6.114, 8.202, 22.117], [7.782, 0.19, 17.83], [0.864, 9.353, 21.686], [9.613, 10.645, 22.062], [7.862, 4.103, 21.69], [1.505, 0.987, 16.019], [0.863, 7.883, 20.295], [0.861, 5.359, 20.103], [2.612, 5.396, 22.057], [2.863, 4.103, 17.742], [4.361, 3.576, 15.292], [2.613, 1.52, 20.587], [4.33, 6.89, 16.525], [7.865, 9.352, 21.69], [6.11, 2.953, 22.118], [6.112, 1.516, 20.592], [0.862, 4.103, 21.685], [7.86, 2.632, 20.304], [9.472, 6.252, 18.411], [2.614, 6.77, 20.587], [7.817, 5.099, 17.991], [4.371, 10.609, 20.104], [8.296, 3.465, 17.052], [2.614, 8.206, 22.112], [4.368, 5.36, 20.105], [4.363, 4.103, 21.688], [2.58, 6.642, 18.436], [3.105, 5.634, 14.188], [1.003, 0.19, 17.873], [7.863, 7.882, 20.301], [7.671, 0.918, 12.096], [8.163, 8.904, 16.937], [7.862, 5.356, 20.107], [2.241, 7.844, 16.818], [4.314, 7.464, 14.306], [2.747, 2.702, 16.381], [4.365, 7.884, 20.299], [9.61, 1.517, 20.59], [3.0, 9.56, 17.487], [0.573, 6.948, 15.706], [9.548, 4.706, 14.468], [6.14, 6.573, 18.486], [7.862, 10.607, 20.108], [6.287, 2.708, 16.265], [6.112, 5.393, 22.064], [0.582, 8.802, 17.563], [5.598, 5.727, 14.199], [5.919, 8.433, 14.976], [0.861, 10.609, 20.103], [7.751, 5.596, 14.289], [9.616, 8.205, 22.113], [4.454, 0.323, 18.048], [4.366, 9.353, 21.688], [0.86, 2.632, 20.296], [0.984, 5.114, 14.027], [4.445, 1.35, 16.318], [5.908, 9.468, 17.905], [5.838, 4.168, 17.609], [6.114, 6.767, 20.591], [4.363, 2.634, 20.298], [9.612, 6.768, 20.589], [6.113, 10.643, 22.066], [2.614, 10.646, 22.056], [7.126, 3.605, 14.715], [2.611, 2.956, 22.111], [9.658, 0.92, 18.297], [4.31, 5.443, 18.002], [2.615, 1.448, 18.42], [9.613, 2.955, 22.115], [7.609, 6.25, 16.324], [5.745, 9.62, 12.124], [0.671, 0.474, 14.176], [9.282, 7.351, 11.831], [7.886, 5.926, 12.295], [3.298, 0.04, 8.992], [3.416, 9.594, 10.709], [8.996, 2.884, 15.12], [0.52, 7.101, 13.151], [9.604, 7.594, 17.055], [8.226, 9.382, 14.859], [1.183, 5.131, 18.319], [3.181, 10.334, 15.49], [1.917, 0.929, 10.114], [6.189, 1.472, 18.427]]}, "run_times": ["melt and quench of 2 cells with the learned potential PET-MAD, 64 runs (158 atoms): 2,810 to 4,881 s each on 4 vCPUs (AMD EPYC, Intel Xeon).", "r²SCAN relaxation, 128 runs (158 atoms): 86 to 916 s each on 16 vCPUs (AMD EPYC, Intel Xeon).", "HSE06 single point, 4 runs (158 atoms): 367 to 1,049 s each on 16 vCPUs (AMD EPYC, Intel Xeon)."]}